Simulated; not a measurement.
{"formula": "RuAs2", "space_group": "Pnnm", "property": "relaxed structure and ground state", "method": {"name": "LAK", "program": "VASP 6.6.1", "in_general": "The crystal is relaxed with density functional theory in VASP, a plane-wave PAW code, using LAK, a meta-GGA functional, with spin. DFT starts from a learned potential's guess (PET-MAD or PET-OMat) where that lies near the starting structure, and from the starting structure too where the guess goes far. A few collinear magnetic orders are tried wherever a moment survives, and the relaxation keeps the starting symmetry unless such an order lowers it. All this is at 0 K, for perfectly ordered crystals, without zero-point energy, spin–orbit coupling, a Hubbard U or long-range dispersion forces. VASP gives the energies, forces and stresses, and our own optimiser moves the atoms and the cell, with the stress corrected for the finite cutoff."}, "structure": {"cell": {"a": 5.493, "b": 6.302, "c": 3.042}, "sites": [["Ru", "2a", 0, 0, 0], ["As", "4g", 0.1706, 0.368, 0]], "relaxed_in": "LAK", "starting_structure": "a measured one from the Crystallography Open Database", "before_relaxation": {"space_group": "Pnnm", "cell": {"a": 5.428, "b": 6.183, "c": 2.968}, "sites": [["Ru", "2a", 0, 0, 0], ["As", "4g", 0.17, 0.3666, 0]]}}, "values": {"volume_Å3_per_atom": 17.55, "density_g_per_cm3": 7.91, "formation_energy_eV_per_atom": -0.397, "band_gap_eV": 0.65, "least_direct_gap_eV": 1.04, "magnetic_order": "none"}, "measured": ["Measured at an unlisted temperature: a = 5.428 Å, b = 6.183 Å and c = 2.968 Å (Acta Chemica Scandinavica A 31, 253, 1977; COD 9009914). The relaxed volume is 5.7% larger. In the measured cell, the relaxed fractional coordinates put every atom within 0.01 Å of its measured place."], "notes_on_the_results": {"notes": ["Relaxed RuAs₂: space group Pnnm, 6 atoms in the primitive cell, 17.55 Å³ per atom, 7.91 g/cm³", "Neighbours: Ru has 6 As (2 at 2.50 and 4 at 2.51 Å) and 2 Ru at 3.04 Å [RuAs₆ octahedron, angles 75 to 105°]. As has 3 Ru (1 at 2.50 and 2 at 2.51 Å) and 1 As at 2.51 Å.", "Formation energy: −0.397 eV per atom, from hcp Ru (space group P6_3/mmc) and grey As (space group R-3m).", "Magnetism: no moments survive from a start with parallel spins.", "Band gap (LAK): 0.65 eV, indirect, from a point near k = (0.5, 0.5, 0.15) to a point near k = (0, 0, 0.25). The least direct gap is 1.04 eV, at a point near k = (0, 0.26, 0.25). Here k is in the reciprocal axes of the conventional cell."]}, "run_times": {"this_calculation": ["VASP, LAK single point, 2 runs (6 atoms): 69 s (54 k-points, spin-polarised, light settings) and 1.9 min (200 k-points) on 4 vCPUs (Intel Xeon).", "The learned potential PET-OMat, finite-difference Hessian to precondition DFT's relaxation, 2 runs (6 atoms): 8 to 10 s each on 4 vCPUs (Intel Xeon).", "VASP, LAK relaxation (6 atoms, 54 k-points, 4 steps): 2.8 min on 4 vCPUs (Intel Xeon).", "VASP, LAK relaxation (6 atoms, 200 k-points, 3 steps): 1.8 min on 16 vCPUs (AMD EPYC).", "VASP, LAK single point with band energies (6 atoms, 200 k-points, bands at 274 k-points): 4.6 min on 16 vCPUs (AMD EPYC).", "Together these used 2.1 vCPU-hours."]}}